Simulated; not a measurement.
{"formula": "K3Ba2NpSe6", "space_group": "C2/m", "property": "band gap", "method": {"name": "HSE06, without phonons or spin–orbit coupling", "program": "dft", "known_error": "We have no test on such magnets, and in our tests on four magnetic dioxides of actinides HSE06 missed the measured gap by 0.3 eV on average."}, "notes": ["Whether the gap is direct is judged in the zone of the magnetic cell, which is twice as large as the crystal's primitive cell and folds its bands.", "Spin–orbit coupling, which is left out, splits a partly filled f shell, and may change this gap markedly.", "The remaining notes are on the crystal's structure and ground state.", "A partly filled 5f shell has several states in r²SCAN, and a calculation can end in one that is up to 0.1 eV per atom above the lowest, with another gap and another ranking of the magnetic orders.", "The ground state's moments on neptunium are the spins alone, without the orbital moments that spin–orbit coupling brings. The real moments on neptunium, and their order, may be quite different, or they may vanish.", "r²SCAN puts the filled 5f levels of neptunium too high and the empty ones too low, so the real gap may be much wider than r²SCAN's.", "r²SCAN+rVV10 can choose the wrong magnetic order, or give one to a crystal that really has none."], "caution": "The crystal's structure or ground state is in some doubt; see the notes after the results.", "values": {"band_gap_eV": 1.03, "gap_type": "indirect, but nearly direct", "least_direct_gap_eV": 1.05, "band_gap_with_spin_orbit_eV": null}, "structure": {"cell": {"a": 7.847, "b": 13.568, "c": 7.95, "beta": 109.48}, "sites": [["K", "2a", 0, 0, 0], ["K", "4g", 0, 0.3273, 0], ["Ba", "4h", 0, 0.1665, 0.5], ["Np", "2d", 0, 0.5, 0.5], ["Se", "4i", 0.2864, 0, 0.7159], ["Se", "8j", 0.2188, 0.3543, 0.7189]], "relaxed_in": "r²SCAN+rVV10", "starting_structure": "a calculated one from the Alexandria database"}, "ground_state": {"method": "r²SCAN+rVV10", "program": "dft", "energy_above_hull_meV_per_atom": 42, "band_gap_eV": 0.62, "band_gap_with_spin_orbit_eV": 0.42, "magnetic_order": "antiferromagnetic"}, "notes_on_the_results": {"notes": ["HSE06 with spin–orbit coupling isn't set up here for magnets. The change that the coupling makes in r²SCAN+rVV10 would leave a gap of 0.83 eV, but what it does to this partly filled shell there needn't hold in HSE06.", "The remaining notes are on the crystal's structure and ground state.", "The ground state's band edges weren't searched for again with spin–orbit coupling, so its gap with that may be too wide."]}, "run_times": {"this_property": ["HSE06 single point with band energies, 2 runs (24 atoms, 12 k-points, bands at 8 k-points, spin-polarised): 22 to 29 min each on 32 vCPUs (AMD EPYC).", "PBEsol+U single point, 6 runs (24 atoms, 4 k-points, spin-polarised): 18 to 48 s each on 4 vCPUs (AMD EPYC), summing to 4.0 min.", "PBEsol+U search for the lowest filling of the orbitals (24 atoms, 4 k-points, spin-polarised, light settings): 35 s on 4 vCPUs (AMD EPYC).", "Together these used 28 vCPU-hours."]}}